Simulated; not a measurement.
{"formula": "Ru3Al2Ge", "space_group": "Cmmm", "property": "Mössbauer parameters", "of": {"nucleus": "99Ru"}, "method": {"name": "r²SCAN", "program": "dft", "known_error": "In our tests its isomer shifts missed 11 measured ones by 0.06 mm/s on average, of a range of 1.9."}, "notes": ["The parameters are for atoms at rest. Velocities are for the γ ray of 89.4 keV. The coupling is eQVzz, for the excited level's tabulated quadrupole moment Q of +231 mb (Stone, IAEA, INDC(NDS)-0833, 2021). A site's number counts its element's sites in the structure's order.", "The isomer shift is against Ru metal, from the density at the nucleus by a straight line that is fitted to the measured shifts of 11 sites. Four of those are complex ions, which we calculated in salts of our own choice. We haven't compared this nucleus's calculated couplings with measured ones."], "values": {"sites": {"Ru1": {"isomer_shift_mm_per_s": -0.52, "quadrupole_coupling_mm_per_s": -0.24, "Vzz_1e21_V_per_m2": -3.09, "asymmetry": 0.58, "Vzz_axis": "along b"}, "Ru2": {"isomer_shift_mm_per_s": -0.46, "quadrupole_coupling_mm_per_s": 0.09, "Vzz_1e21_V_per_m2": 1.13, "asymmetry": 0.52, "Vzz_axis": "along b"}}, "mean_isomer_shift_mm_per_s": -0.48}, "structure": {"cell": {"a": 4.216, "b": 12.645, "c": 2.99}, "sites": [["Ru", "2a", 0, 0, 0], ["Ru", "4i", 0, 0.3376, 0], ["Al", "4j", 0, 0.171, 0.5], ["Ge", "2c", 0.5, 0, 0.5]], "relaxed_in": "r²SCAN", "starting_structure": "a calculated one from the Alexandria database"}, "ground_state": {"method": "r²SCAN", "program": "dft", "energy_above_hull_meV_per_atom": 0, "magnetic_order": "none"}, "notes_on_the_results": {"notes": ["At Ru1, a coarser mesh of k-points changes the quadrupole coupling by 0.02 mm/s.", "At Ru2, a coarser mesh of k-points changes the quadrupole coupling by 0.02 mm/s.", "By Löwdin's projections, Ru1's d orbitals hold 7.58 electrons, and dxy + dx²−y² − (dxz + dyz)/2 − dz² is −0.08, with z along the axis of Vzz; Ru2's d orbitals hold 7.63 electrons, and dxy + dx²−y² − (dxz + dyz)/2 − dz² is +0.05, with z along the axis of Vzz. These counts move charge from anions to cations, so they compare only between sites with like neighbours, and to about 0.03 electron. A positive imbalance makes Vzz more positive, but uneven p orbitals, which aren't counted, often outweigh it."]}, "run_times": {"this_property": ["r²SCAN single point with electric field gradients (6 atoms, 5,100 k-points): 14 s on 16 vCPUs (AMD EPYC).", "r²SCAN single point with electric field gradients (6 atoms, 2,304 k-points): 21 s on 4 vCPUs (AMD EPYC).", "r²SCAN single point (6 atoms, 1,080 k-points): 14 s on 4 vCPUs (AMD EPYC).", "Together these used 6.1 vCPU-minutes."]}}